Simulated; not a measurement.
{"subject": "A step of wet etching: the Si–N bond of Si(NH₂)₃–NHSi(OH)₃, attacked in water by HF, with 3 further water molecules", "context": "The cluster is a free molecule that stands for one site of silicon nitride, with no lattice to hold it. The etchant is met in dilute HF. Clusters and etchants are crossed systematically, so this needn't be a workable etch, and one step's rate isn't a film's etch rate.", "cluster_smiles": "N[Si:1](N)(N)[NH:2][Si](O)(O)O", "etchant_smiles": "[FH:3]", "numbered_atoms": "1 is the centre, 2 leaves it, and 3 or an atom like it attacks. Protons on N, O, S and halogens are free to move, so the names are of the starting forms.", "total_charge": 0, "method": {"search": "A learned potential (OrbMol-v2), with a correction for the solvent that we fitted to DFT, searched at random for the complexes, intermediates and saddles, with protons passing directly or by way of the other molecules. It kept only paths on which the named etchant breaks the named bond, though a water may bind the centre too, and which leave the cluster's other bonds whole. So an attack by another of the molecules, on another bond or on a capping group may be faster. Most of that search ran on a quicker network that we taught to copy the potential, which then refined the lowest. All structures are closed shells, so no path by way of radicals, or of the solid's own electrons and holes, was searched.", "structures_and_vibrations": "B3LYP-D4 in PySCF, in a C-PCM continuum of water with SMD's radii (but at least 2 Å for metals), then converged the lowest candidates, followed each saddle downhill to both its ends by relaxations in short steps, and gave the vibrations, by differences of its forces. Its basis is def2-SVP on H to F, and def2-TZVP on heavier atoms without the main groups' f functions, with diffuse functions on N, chalcogens and halogens. Every structure, vibration and energy here is from DFT or beyond. ", "energies": "Final energies are single points by PySCF, in the def2-TZVPD basis with density fitting, in SMD's continuum of water at 25 °C, with SMD18's radii for Br and I and at least 2 Å for each metal. Elements past Kr have def2's scalar-relativistic core potentials, and there is no other relativity, no spin–orbit coupling and no counterpoise correction. The second continuum is C-PCM, with 1.2 times the van der Waals radii (1.32 Å for H, and at least 2.4 Å for metals) and no surface tensions. The values in a vacuum are on the same structures. There most ions with two or more negative charges don't bind their last electrons, which only the basis holds in. CCSD(T) is a composite estimate of its basis limit in a vacuum, with ωB97M-V's solvation energy added: Hartree–Fock in quadruple zeta, MP2's correlation extrapolated from triple and quadruple zeta (both by PySCF), and Psi4's DLPNO-CCSD(T) less its local MP2 in triple zeta, with its normal cut-offs, but for a tight one on pairs and looser ones on triples. The bases are jun-cc-pV(n+d)Z for H, B to F and Al to Cl, cc-pwCVnZ for the d block, and aug-cc-pwCVnZ less its highest diffuse shell for the heavier p block, with core potentials from Cu on. The d block's outer cores and the heavier p block's d shells are correlated, and other cores are frozen. On 14 small reactions of ours, the local approximation was 0.014 eV (0.6% of their mean size) from canonical CCSD(T) on average, and at most 0.04 eV (3%), and bound every complex a little too weakly.", "charges_and_bond_orders": "Charges, Wiberg's bond orders (both in intrinsic atomic orbitals) and frontier levels are ωB97M-V's in SMD. Atoms are numbered by their lines in that point's own structure, and angles are in degrees.", "free_energies": "A free energy adds to each method's energy the zero-point and thermal terms of a rigid rotor and harmonic oscillator, with Grimme's free-rotor entropy for soft modes, at 1 mol/L. Each state is the lowest arrangement that was found for it, with no symmetry number or entropy of conformers, so values are for one bond. Changes of conformer and of hydrogen bonds, the moves of protons away from an intermediate's centre or within the reactants' and products' complexes, and a metal's uptake of water are all taken to be fast.", "barriers_and_rates": "The barrier is the largest rise in free energy along the path, from the separate reactants, their complex, or any intermediate that is reached before that rise's top. B3LYP-D4, with estimated thermal terms, judges which minima off the path are so reached. But where such a minimum seemed deep enough to raise the barrier, and its way in lay within about 30 kJ/mol of that top, ωB97M-V at 25 °C settles it for all methods. Every method's barrier is along the path that is lowest by ωB97M-V, which needn't be its own lowest. Rates are Eyring's, with no tunnelling or recrossing. The continuum is that of pure water at 25 °C at every temperature, which is a rough stand-in for a hot or concentrated bath, and its own entropy is counted in the energy. Bringing molecules together costs a gas's entropy here, so a barrier from the separate reactants probably grows too fast with temperature, by roughly 15 kJ/mol in 100 K, and these rates give no reliable activation energy."}, "known_errors": "These calculations missed their check against measurements, in every method. On 31 measured rates of molecules in water, ωB97M-V's barriers are 13 kJ/mol (17%) off on average, which is over a hundredfold in rate. It orders 49 of 53 clearly different pairs of molecules' rates rightly, but its differences are about as far off as the measured ones are large. Against 19 etch rates of Si, Ge and their compounds, each taken as one site's barrier, it's 27 kJ/mol (30%) off, and orders only 16 of 21 clear pairs rightly, so it doesn't predict selectivities. Its 22 activation energies are 30 kJ/mol (51%) too low on average. No molecule tested an oxidation, fluoride's attack on Si, or any bond of Si or Ge but Si–O, and nothing tested HfO₂, ZrO₂, a low-k film or any III–V compound but AlN. For Si–N bonds, ωB97M-V's barriers are 38 kJ/mol (40%) too low on average against six etch rates of silicon nitride, and they wrongly make it faster than silica in dilute HF. In our own tests, three new searches in place of the one, with an earlier and less thorough way of following them up, moved 102 barriers by 4 kJ/mol (6%) on average, 13 of them by over 10, and by at most 26. Converging and vibrating the structures again in a triple-zeta basis on every atom moved 21 smaller cases' barriers by 1.2 kJ/mol (1.4%) on average, and by at most 4. The forces leave out the grid's response. Adding it, on a finer grid, moved 34 structures' free energies by 0.3 kJ/mol on average (0.4% of a typical barrier), and by at most 3.", "separate_reactants": {"about": "The zero of every level is the cluster alone at 1 mol/L, and the etchant together with its waters at 1 mol/L, each in the continuum.", "cluster": {"centre": "Si2", "centre's_charge": 1.75, "centre's_neighbours": [{"atoms": "Si2–N5", "group": "NH(Si), which leaves", "length_ang": 1.739, "bond_order": 0.74, "charge": -1.22, "hydrogen_bonds_accepted": 0}, {"atoms": "Si2–N1", "group": "NH₂", "length_ang": 1.746, "bond_order": 0.73, "charge": -1.02, "hydrogen_bonds_accepted": 1, "angle_from_the_leaving_atom": 103}, {"atoms": "Si2–N3", "group": "NH₂", "length_ang": 1.714, "bond_order": 0.82, "charge": -1.06, "hydrogen_bonds_accepted": 0, "angle_from_the_leaving_atom": 120}, {"atoms": "Si2–N4", "group": "NH₂", "length_ang": 1.711, "bond_order": 0.84, "charge": -1.05, "hydrogen_bonds_accepted": 0, "angle_from_the_leaving_atom": 105}], "highest_filled_eV": -9.417, "lowest_empty_eV": 0.609}, "etchant_with_its_waters": {"molecules": "HF + 3 H₂O", "highest_filled_eV": -11.694}}, "mechanism": "associative: the centre takes a new group, and the bond breaks afterwards", "lowest_path_found": [{"point": "the reactants' complex", "molecules": "Si₂H₁₁N₄O₃⁺ + F⁻ + 3 H₂O", "free_energy_at_25_C_kJ_per_mol": {"ωB97M-V": -14.5, "PBE0-D3(BJ)": -17.2, "r²SCAN-D4": -20.5, "LC-ωPBE-D3(BJ)": -16.0, "ωB97M-V in C-PCM": -6.6}, "energy_without_thermal_terms_by_ωB97M-V_kJ_per_mol": -81.7, "centre": "Si2", "centre's_charge": 1.79, "centre's_neighbours": [{"atoms": "Si2–N5", "group": "NH(Si), which leaves", "length_ang": 1.709, "bond_order": 0.8, "charge": -1.22, "hydrogen_bonds_accepted": 0}, {"atoms": "Si2–N1", "group": "NH₂", "length_ang": 1.706, "bond_order": 0.83, "charge": -1.03, "hydrogen_bonds_accepted": 1, "angle_from_the_leaving_atom": 111}, {"atoms": "Si2–N3", "group": "NH₂", "length_ang": 1.693, "bond_order": 0.88, "charge": -1.04, "hydrogen_bonds_accepted": 0, "angle_from_the_leaving_atom": 117}, {"atoms": "Si2–N4", "group": "NH₃", "length_ang": 1.835, "bond_order": 0.55, "charge": -0.81, "hydrogen_bonds_accepted": 0, "angle_from_the_leaving_atom": 106}]}, {"point": "saddle 1", "what": "Between the two ends of its descents, Si2–F10 forms.", "unstable_mode_per_cm": "132i", "that_mode_mostly_changes": ["Si2–F10"], "free_energy_at_25_C_kJ_per_mol": {"ωB97M-V": 4.9, "PBE0-D3(BJ)": 10.0, "r²SCAN-D4": 3.1, "LC-ωPBE-D3(BJ)": 5.7, "ωB97M-V in C-PCM": 8.3}, "energy_without_thermal_terms_by_ωB97M-V_kJ_per_mol": -58.7, "centre": "Si2", "centre's_charge": 1.76, "centre's_neighbours": [{"atoms": "Si2–N5", "group": "NH(Si), which leaves", "length_ang": 1.718, "bond_order": 0.76, "charge": -1.22, "hydrogen_bonds_accepted": 0}, {"atoms": "Si2–N1", "group": "NH₂", "length_ang": 1.702, "bond_order": 0.86, "charge": -1.04, "hydrogen_bonds_accepted": 0, "angle_from_the_leaving_atom": 114}, {"atoms": "Si2–N3", "group": "NH₂", "length_ang": 1.704, "bond_order": 0.84, "charge": -1.04, "hydrogen_bonds_accepted": 0, "angle_from_the_leaving_atom": 117}, {"atoms": "Si2–N4", "group": "NH₃", "length_ang": 1.876, "bond_order": 0.52, "charge": -0.78, "hydrogen_bonds_accepted": 0, "angle_from_the_leaving_atom": 100}, {"atoms": "Si2–F10", "group": "F", "length_ang": 2.495, "bond_order": 0.12, "charge": -0.69, "hydrogen_bonds_accepted": 2, "angle_from_the_leaving_atom": 84}]}, {"point": "intermediate 1", "what": "an adduct", "molecules": "Si₂H₁₁N₄O₃F + 3 H₂O", "free_energy_at_25_C_kJ_per_mol": {"ωB97M-V": -46.8, "PBE0-D3(BJ)": -47.4, "r²SCAN-D4": -52.9, "LC-ωPBE-D3(BJ)": -46.2, "ωB97M-V in C-PCM": -45.4}, "energy_without_thermal_terms_by_ωB97M-V_kJ_per_mol": -124.9, "centre": "Si2", "centre's_charge": 1.78, "centre's_neighbours": [{"atoms": "Si2–N5", "group": "NH(Si), which leaves", "length_ang": 1.748, "bond_order": 0.73, "charge": -1.21, "hydrogen_bonds_accepted": 0}, {"atoms": "Si2–N1", "group": "NH₂", "length_ang": 1.759, "bond_order": 0.73, "charge": -1.0, "hydrogen_bonds_accepted": 1, "angle_from_the_leaving_atom": 118}, {"atoms": "Si2–N3", "group": "NH₂", "length_ang": 1.757, "bond_order": 0.74, "charge": -1.0, "hydrogen_bonds_accepted": 1, "angle_from_the_leaving_atom": 119}, {"atoms": "Si2–N4", "group": "NH₃", "length_ang": 2.019, "bond_order": 0.4, "charge": -0.78, "hydrogen_bonds_accepted": 0, "angle_from_the_leaving_atom": 90}, {"atoms": "Si2–F10", "group": "F", "length_ang": 1.72, "bond_order": 0.48, "charge": -0.66, "hydrogen_bonds_accepted": 0, "angle_from_the_leaving_atom": 92}]}, {"point": "saddle 2", "what": "Between the two ends of its descents, H20 moves from O12 to N5.", "unstable_mode_per_cm": "425i", "that_mode_mostly_changes": ["O12–H20", "N5–H20"], "free_energy_at_25_C_kJ_per_mol": {"ωB97M-V": -5.4, "PBE0-D3(BJ)": -13.2, "r²SCAN-D4": -23.9, "LC-ωPBE-D3(BJ)": -10.4, "ωB97M-V in C-PCM": -6.0}, "energy_without_thermal_terms_by_ωB97M-V_kJ_per_mol": -75.9, "centre": "Si2", "centre's_charge": 1.78, "centre's_neighbours": [{"atoms": "Si2–N5", "group": "NH₂(Si), which leaves", "length_ang": 1.843, "bond_order": 0.56, "charge": -1.05, "hydrogen_bonds_accepted": 0}, {"atoms": "Si2–N1", "group": "NH₂", "length_ang": 1.707, "bond_order": 0.86, "charge": -1.03, "hydrogen_bonds_accepted": 0, "angle_from_the_leaving_atom": 118}, {"atoms": "Si2–N3", "group": "NH₃", "length_ang": 1.999, "bond_order": 0.42, "charge": -0.77, "hydrogen_bonds_accepted": 0, "angle_from_the_leaving_atom": 87}, {"atoms": "Si2–N4", "group": "NH₂", "length_ang": 1.742, "bond_order": 0.77, "charge": -1.02, "hydrogen_bonds_accepted": 1, "angle_from_the_leaving_atom": 111}, {"atoms": "Si2–F10", "group": "F", "length_ang": 1.704, "bond_order": 0.5, "charge": -0.65, "hydrogen_bonds_accepted": 0, "angle_from_the_leaving_atom": 91}], "other_changing_bonds": [{"atoms": "N5–H20", "length_ang": 1.177, "bond_order": 0.55}, {"atoms": "O12–H20", "length_ang": 1.372, "bond_order": 0.3}]}, {"point": "intermediate 2", "what": "an adduct", "molecules": "Si₂H₁₁N₄O₃F + 3 H₂O", "free_energy_at_25_C_kJ_per_mol": {"ωB97M-V": -31.5, "PBE0-D3(BJ)": -32.8, "r²SCAN-D4": -40.3, "LC-ωPBE-D3(BJ)": -34.9, "ωB97M-V in C-PCM": -23.9}, "energy_without_thermal_terms_by_ωB97M-V_kJ_per_mol": -108.7, "centre": "Si2", "centre's_charge": 1.78, "centre's_neighbours": [{"atoms": "Si2–N5", "group": "NH₂(Si), which leaves", "length_ang": 1.885, "bond_order": 0.52, "charge": -0.97, "hydrogen_bonds_accepted": 0}, {"atoms": "Si2–N1", "group": "NH₂", "length_ang": 1.733, "bond_order": 0.78, "charge": -1.02, "hydrogen_bonds_accepted": 1, "angle_from_the_leaving_atom": 110}, {"atoms": "Si2–N3", "group": "NH₃", "length_ang": 1.978, "bond_order": 0.44, "charge": -0.78, "hydrogen_bonds_accepted": 0, "angle_from_the_leaving_atom": 86}, {"atoms": "Si2–N4", "group": "NH₂", "length_ang": 1.704, "bond_order": 0.87, "charge": -1.03, "hydrogen_bonds_accepted": 0, "angle_from_the_leaving_atom": 117}, {"atoms": "Si2–F10", "group": "F", "length_ang": 1.7, "bond_order": 0.5, "charge": -0.65, "hydrogen_bonds_accepted": 0, "angle_from_the_leaving_atom": 89}]}, {"point": "saddle 3", "what": "Between the two ends of its descents, H22 moves from N4 to O8.", "unstable_mode_per_cm": "846i", "that_mode_mostly_changes": ["N4–H22", "O8–H22"], "free_energy_at_25_C_kJ_per_mol": {"ωB97M-V": -8.4, "PBE0-D3(BJ)": -14.4, "r²SCAN-D4": -22.0, "LC-ωPBE-D3(BJ)": -11.3, "ωB97M-V in C-PCM": -5.7}, "energy_without_thermal_terms_by_ωB97M-V_kJ_per_mol": -74.4, "centre": "Si2", "centre's_charge": 1.78, "centre's_neighbours": [{"atoms": "Si2–N5", "group": "NH₂(Si), which leaves", "length_ang": 2.065, "bond_order": 0.38, "charge": -0.98, "hydrogen_bonds_accepted": 0}, {"atoms": "Si2–N1", "group": "NH₂", "length_ang": 1.743, "bond_order": 0.75, "charge": -1.01, "hydrogen_bonds_accepted": 1, "angle_from_the_leaving_atom": 89}, {"atoms": "Si2–N3", "group": "NH₂", "length_ang": 1.713, "bond_order": 0.84, "charge": -1.04, "hydrogen_bonds_accepted": 0, "angle_from_the_leaving_atom": 87}, {"atoms": "Si2–N4", "group": "NH₂", "length_ang": 1.809, "bond_order": 0.62, "charge": -0.92, "hydrogen_bonds_accepted": 1, "angle_from_the_leaving_atom": 87}, {"atoms": "Si2–F10", "group": "F", "length_ang": 1.71, "bond_order": 0.49, "charge": -0.66, "hydrogen_bonds_accepted": 0, "angle_from_the_leaving_atom": 180}], "other_changing_bonds": [{"atoms": "N4–H22", "length_ang": 1.346, "bond_order": 0.38}, {"atoms": "O8–H22", "length_ang": 1.172, "bond_order": 0.46}]}, {"point": "intermediate 3", "what": "an adduct", "molecules": "Si₂H₁₁N₄O₃F + 3 H₂O", "free_energy_at_25_C_kJ_per_mol": {"ωB97M-V": -17.2, "PBE0-D3(BJ)": -18.5, "r²SCAN-D4": -24.4, "LC-ωPBE-D3(BJ)": -16.4, "ωB97M-V in C-PCM": -15.8}, "energy_without_thermal_terms_by_ωB97M-V_kJ_per_mol": -88.4, "centre": "Si2", "centre's_charge": 1.78, "centre's_neighbours": [{"atoms": "Si2–N5", "group": "NH₂(Si), which leaves", "length_ang": 2.13, "bond_order": 0.34, "charge": -0.98, "hydrogen_bonds_accepted": 0}, {"atoms": "Si2–N1", "group": "NH₂", "length_ang": 1.748, "bond_order": 0.74, "charge": -1.01, "hydrogen_bonds_accepted": 1, "angle_from_the_leaving_atom": 87}, {"atoms": "Si2–N3", "group": "NH₂", "length_ang": 1.716, "bond_order": 0.82, "charge": -1.04, "hydrogen_bonds_accepted": 0, "angle_from_the_leaving_atom": 86}, {"atoms": "Si2–N4", "group": "NH₂", "length_ang": 1.775, "bond_order": 0.69, "charge": -1.0, "hydrogen_bonds_accepted": 1, "angle_from_the_leaving_atom": 86}, {"atoms": "Si2–F10", "group": "F", "length_ang": 1.706, "bond_order": 0.5, "charge": -0.65, "hydrogen_bonds_accepted": 0, "angle_from_the_leaving_atom": 178}]}, {"point": "saddle 4", "what": "Between the two ends of its descents, Si2–N5 breaks.", "unstable_mode_per_cm": "130i", "that_mode_mostly_changes": ["Si2–N5"], "free_energy_at_25_C_kJ_per_mol": {"ωB97M-V": -14.5, "PBE0-D3(BJ)": -12.9, "r²SCAN-D4": -19.2, "LC-ωPBE-D3(BJ)": -9.7, "ωB97M-V in C-PCM": -13.3}, "energy_without_thermal_terms_by_ωB97M-V_kJ_per_mol": -84.3, "centre": "Si2", "centre's_charge": 1.81, "centre's_neighbours": [{"atoms": "Si2–N5", "group": "NH₂(Si), which leaves", "length_ang": 2.454, "bond_order": 0.19, "charge": -1.01, "hydrogen_bonds_accepted": 0}, {"atoms": "Si2–N1", "group": "NH₂", "length_ang": 1.735, "bond_order": 0.76, "charge": -1.01, "hydrogen_bonds_accepted": 1, "angle_from_the_leaving_atom": 82}, {"atoms": "Si2–N3", "group": "NH₂", "length_ang": 1.707, "bond_order": 0.84, "charge": -1.05, "hydrogen_bonds_accepted": 0, "angle_from_the_leaving_atom": 81}, {"atoms": "Si2–N4", "group": "NH₂", "length_ang": 1.757, "bond_order": 0.72, "charge": -1.01, "hydrogen_bonds_accepted": 1, "angle_from_the_leaving_atom": 84}, {"atoms": "Si2–F10", "group": "F", "length_ang": 1.673, "bond_order": 0.54, "charge": -0.63, "hydrogen_bonds_accepted": 0, "angle_from_the_leaving_atom": 176}]}, {"point": "the products' complex", "molecules": "SiH₈N₃OF + SiH₅NO₃ + 2 H₂O", "free_energy_at_25_C_kJ_per_mol": {"ωB97M-V": -92.3, "PBE0-D3(BJ)": -91.4, "r²SCAN-D4": -105.7, "LC-ωPBE-D3(BJ)": -92.3, "ωB97M-V in C-PCM": -88.1}, "energy_without_thermal_terms_by_ωB97M-V_kJ_per_mol": -163.8, "centre": "Si2", "centre's_charge": 1.81, "centre's_neighbours": [{"atoms": "Si2–N5", "group": "NH₂(Si), which leaves", "length_ang": 4.021, "bond_order": 0, "charge": -1.05, "hydrogen_bonds_accepted": 1}, {"atoms": "Si2–N1", "group": "NH₃", "length_ang": 1.959, "bond_order": 0.44, "charge": -0.77, "hydrogen_bonds_accepted": 0}, {"atoms": "Si2–N3", "group": "NH₃", "length_ang": 1.988, "bond_order": 0.42, "charge": -0.76, "hydrogen_bonds_accepted": 0}, {"atoms": "Si2–N4", "group": "NH₂", "length_ang": 1.714, "bond_order": 0.83, "charge": -1.05, "hydrogen_bonds_accepted": 0}, {"atoms": "Si2–F10", "group": "F", "length_ang": 1.659, "bond_order": 0.55, "charge": -0.62, "hydrogen_bonds_accepted": 0}, {"atoms": "Si2–O11", "group": "O", "length_ang": 1.609, "bond_order": 0.85, "charge": -1.04, "hydrogen_bonds_accepted": 3}], "imaginary_modes_counted_as_real_per_cm": ["15i"]}], "net_reaction": {"about": "That bond's reaction with the neutral reagent, between separate molecules in the continuum with no explicit water, each at 1 mol/L but for water, which is pure. Against eight measured equilibria, ωB97M-V's net reactions are 28 kJ/mol (109%) too favourable for the four in which HF replaces a borate's OH, and 6 (47%) off on average for the rest. Against the NBS tables (Wagman et al., J. Phys. Chem. Ref. Data 11, Suppl. 2, 1982), ωB97M-V in SMD hydrates a lone HF 14 kJ/mol (43%) too weakly, and a water 4 kJ/mol (16%) too strongly, which by itself makes the side with HF too high.", "smiles": "F + N[Si](N)(N)N[Si](O)(O)O >> N[Si](N)(N)F + N[Si](O)(O)O", "free_energy_at_25_C_kJ_per_mol": {"ωB97M-V": -85.6, "PBE0-D3(BJ)": -76.2, "r²SCAN-D4": -85.2, "LC-ωPBE-D3(BJ)": -79.8, "CCSD(T)": -83.1, "ωB97M-V in C-PCM": -86.9}, "energy_without_thermal_terms_by_ωB97M-V_kJ_per_mol": -63.8}, "other_saddles_or_held_points": {"about": "These are the structures' own B3LYP-D4 energies, with no thermal terms, above the reactants' complex. None is on the paths above.", "list": [{"between": ["the products' complex", "intermediate 2"], "is_a_saddle": true, "energy_kJ_per_mol": 37.1, "changing_bonds_ang": ["Si–N 2.78"]}]}, "starts_in_the_search": 10052, "series": ["Si(NH₂)₃ bound to N, in which what changes is the group that leaves", "Si(NH₂)₃–NHSi(OH)₃ with each etchant"], "structures_ang": {"the separate cluster": ["N 1.763 0.544 -0.023", "Si 0.599 -0.499 -0.801", "N 1.104 -2.065 -0.318", "N 0.440 -0.569 -2.503", "N -0.921 0.136 -0.244", "Si -1.335 0.807 1.272", "O -2.406 -0.082 2.153", "O -2.198 2.204 1.144", "O 0.063 1.005 2.107", "H 2.720 0.196 0.034", "H 1.791 1.512 -0.347", "H 1.429 -2.224 0.634", "H 0.610 -2.883 -0.667", "H 1.165 -1.007 -3.067", "H -0.014 0.184 -3.014", "H -1.711 -0.051 -0.864", "H -2.151 -0.990 2.373", "H -1.815 2.913 0.607", "H 0.865 0.871 1.525"], "the reactants' complex": ["N 1.396 1.779 1.307", "Si 0.960 1.302 -0.272", "N 1.333 2.459 -1.451", "N -0.874 1.284 -0.330", "N 1.443 -0.305 -0.591", "Si 1.348 -1.792 0.275", "O 2.823 -2.471 0.514", "O 0.641 -1.502 1.717", "O 0.566 -2.937 -0.598", "F -1.766 -0.620 1.417", "O -1.712 -0.163 -2.643", "O -2.045 -2.101 -0.712", "O -0.906 1.303 3.142", "H 1.485 2.774 1.509", "H 2.123 1.254 1.791", "H 2.275 2.839 -1.521", "H 0.865 2.468 -2.356", "H -1.277 0.616 0.373", "H -1.295 2.204 -0.155", "H 1.781 -0.419 -1.550", "H 3.538 -1.903 0.837", "H -0.307 -1.185 1.692", "H -0.398 -2.762 -0.730", "H -2.073 -1.577 0.136", "H -2.554 0.073 -3.061", "H -1.221 0.944 -1.255", "H -1.925 -0.918 -2.043", "H -2.778 -2.734 -0.669", "H -0.110 1.505 2.604", "H -1.336 0.587 2.624"], "saddle 1": ["N -0.605 0.865 2.435", "Si -0.959 -0.021 1.025", "N -2.400 0.178 0.137", "N -1.416 -1.658 1.820", "N 0.434 -0.490 0.135", "Si 0.696 -0.442 -1.553", "O 2.286 -0.568 -1.909", "O 0.028 0.924 -2.160", "O -0.037 -1.763 -2.232", "F -0.589 2.202 -0.046", "O 1.827 2.862 0.544", "O 3.679 1.507 -0.907", "O -1.685 -3.270 -0.548", "H -1.171 0.718 3.269", "H -0.359 1.846 2.333", "H -2.500 0.995 -0.457", "H -2.875 -0.633 -0.254", "H -0.665 -2.028 2.413", "H -2.262 -1.620 2.400", "H 1.235 -0.781 0.697", "H 2.857 0.176 -1.573", "H -0.256 1.545 -1.419", "H -0.088 -1.841 -3.196", "H 3.015 2.016 -0.368", "H 1.893 3.819 0.412", "H -1.581 -2.357 1.063", "H 0.879 2.627 0.315", "H 4.348 1.213 -0.270", "H -1.144 -2.769 -1.200", "H -2.585 -3.251 -0.906"], "intermediate 1": ["N 2.310 -1.071 0.410", "Si 1.279 0.311 0.062", "N 1.337 1.809 0.979", "N -0.002 -0.392 1.456", "N 0.049 0.130 -1.167", "Si -1.360 -0.799 -1.422", "O -1.238 -2.235 -0.630", "O -2.761 -0.105 -0.938", "O -1.609 -0.995 -3.043", "F 2.398 0.940 -1.083", "O -0.824 3.402 0.295", "O -2.404 1.429 1.253", "O 1.232 -3.264 -0.900", "H 3.275 -0.973 0.094", "H 2.321 -1.432 1.363", "H 1.161 1.778 1.983", "H 2.164 2.380 0.812", "H 0.437 -0.470 2.378", "H -0.359 -1.325 1.223", "H 0.304 0.661 -2.001", "H -0.374 -2.717 -0.734", "H -2.719 0.465 -0.128", "H -0.925 -1.461 -3.547", "H -1.927 2.236 0.924", "H -0.004 2.851 0.476", "H -0.825 0.217 1.572", "H -0.900 3.432 -0.671", "H -3.154 1.747 1.777", "H 1.433 -4.048 -0.366", "H 1.685 -2.499 -0.431"], "saddle 2": ["N 1.086 -1.925 -2.186", "Si 1.142 -1.547 -0.523", "N -0.849 -1.726 -0.473", "N 1.238 -2.575 0.880", "N 0.910 0.216 -0.035", "Si 0.476 0.599 1.660", "O 1.377 -0.320 2.661", "O 0.832 2.156 1.939", "O -1.090 0.203 1.850", "F 2.832 -1.335 -0.551", "O -0.079 3.685 -0.046", "O -0.785 1.543 -1.388", "O -2.854 1.142 0.117", "H 0.254 -2.175 -2.711", "H 1.933 -1.987 -2.744", "H -1.149 -2.674 -0.722", "H -1.306 -1.087 -1.131", "H 2.127 -3.049 1.034", "H 0.472 -3.201 1.120", "H 0.140 0.773 -0.730", "H 1.429 -1.247 2.314", "H 0.490 2.818 1.268", "H -1.249 -1.516 0.448", "H 1.798 0.690 -0.237", "H -0.876 4.194 0.168", "H -0.388 2.946 -0.661", "H -0.736 1.457 -2.350", "H -2.140 1.332 -0.578", "H -3.237 2.003 0.341", "H -1.799 0.606 1.265"], "intermediate 2": ["N 0.755 -1.876 1.745", "Si 1.533 -1.544 0.232", "N -0.203 -1.756 -0.694", "N 2.267 -2.559 -0.923", "N 1.389 0.288 -0.187", "Si 0.108 1.260 0.741", "O 0.468 2.830 0.514", "O -1.282 0.729 0.218", "O 0.488 0.949 2.308", "F 3.010 -1.211 1.003", "O -2.831 -0.789 1.801", "O -0.746 3.993 -1.585", "O -2.370 1.834 -1.915", "H -0.138 -2.363 1.788", "H 1.352 -2.172 2.515", "H -0.643 -2.659 -0.495", "H -0.121 -1.692 -1.713", "H 3.252 -2.799 -0.868", "H 1.777 -3.072 -1.648", "H 2.311 0.711 -0.028", "H 0.056 3.296 -0.265", "H -0.861 -1.007 -0.404", "H 0.530 -0.025 2.457", "H 1.218 0.408 -1.194", "H -2.244 -0.215 1.235", "H -2.214 -1.299 2.346", "H -0.170 4.077 -2.360", "H -1.385 3.267 -1.811", "H -2.005 1.382 -1.094", "H -3.302 2.013 -1.719"], "saddle 3": ["N 1.310 -0.910 0.901", "Si 0.509 -1.743 -0.403", "N 0.780 -1.461 -2.071", "N -0.860 -2.823 0.080", "N -0.871 -0.209 -0.465", "Si -1.896 0.093 0.980", "O -1.001 0.942 2.042", "O -2.301 -1.360 1.512", "O -3.160 1.056 0.553", "F 1.650 -3.016 -0.363", "O -0.143 3.339 1.251", "O 2.981 0.958 -0.344", "O 0.725 2.264 -1.085", "H 2.446 0.260 0.134", "H 0.797 -0.258 1.493", "H 0.433 -0.665 -2.594", "H 1.520 -1.954 -2.562", "H -1.450 -3.076 -0.719", "H -0.533 -3.704 0.483", "H -1.477 -0.414 -1.269", "H -0.717 1.868 1.797", "H -1.668 -2.147 0.918", "H -3.859 0.684 -0.006", "H -0.855 3.978 1.097", "H 1.927 -1.481 1.476", "H 0.169 3.070 0.349", "H 1.614 1.870 -0.887", "H 3.467 1.425 0.352", "H 0.827 2.760 -1.911", "H -0.364 0.650 -0.738"], "intermediate 3": ["N 1.921 -0.724 0.242", "Si 1.009 -1.673 -0.908", "N 0.746 -1.136 -2.517", "N 0.078 -3.043 -0.272", "N -0.665 -0.464 -0.388", "Si -1.282 -0.470 1.288", "O -0.225 0.395 2.181", "O -1.300 -2.018 1.759", "O -2.790 0.147 1.338", "F 2.370 -2.601 -1.351", "O -2.616 2.773 0.693", "O 0.122 2.844 1.113", "O 1.950 1.926 -0.647", "H 0.798 2.591 0.424", "H 1.479 -0.421 1.110", "H 0.075 -0.436 -2.814", "H 1.388 -1.398 -3.258", "H -0.746 -3.266 -0.836", "H 0.628 -3.901 -0.211", "H -1.417 -0.738 -1.031", "H -0.072 1.342 1.921", "H -0.741 -2.581 1.110", "H -2.851 1.116 1.118", "H -1.642 2.916 0.755", "H 2.852 -1.081 0.450", "H -2.839 2.944 -0.235", "H 1.669 1.931 -1.574", "H 0.506 3.581 1.612", "H 2.005 0.957 -0.397", "H -0.412 0.489 -0.673"], "saddle 4": ["N 1.932 -0.730 0.204", "Si 1.175 -1.792 -0.940", "N 0.807 -1.294 -2.530", "N 0.183 -3.067 -0.249", "N -0.774 -0.382 -0.455", "Si -1.374 -0.432 1.189", "O -0.269 0.346 2.118", "O -1.458 -1.999 1.608", "O -2.865 0.220 1.357", "F 2.549 -2.663 -1.330", "O -2.611 2.895 0.894", "O 0.151 2.838 1.143", "O 1.866 1.912 -0.730", "H 0.782 2.585 0.416", "H 1.413 -0.445 1.035", "H 0.167 -0.549 -2.779", "H 1.472 -1.493 -3.273", "H -0.526 -3.418 -0.897", "H 0.734 -3.874 0.053", "H -1.471 -0.692 -1.137", "H -0.081 1.293 1.894", "H -0.832 -2.540 1.016", "H -2.901 1.200 1.201", "H -1.631 2.998 0.903", "H 2.875 -1.006 0.477", "H -2.886 3.158 0.002", "H 1.500 1.897 -1.628", "H 0.592 3.532 1.657", "H 1.947 0.951 -0.466", "H -0.468 0.548 -0.752"], "the products' complex": ["N 0.243 -1.658 -1.200", "Si -1.382 -0.667 -0.737", "N -3.163 0.161 -0.432", "N -1.744 -1.832 0.466", "N 2.065 -1.402 1.199", "Si 2.204 0.279 1.544", "O 0.723 0.938 1.690", "O 3.104 0.948 0.346", "O 2.932 0.633 2.982", "F -1.909 -0.948 -2.285", "O -0.602 0.725 -0.525", "O 1.579 1.304 -1.856", "O -1.640 3.154 -0.591", "H 0.716 -1.236 -2.004", "H 0.078 -2.640 -1.440", "H -3.251 0.547 0.513", "H -3.949 -0.482 -0.568", "H -2.543 -1.775 1.089", "H -1.087 -2.546 0.767", "H 1.557 -1.982 1.868", "H 0.921 -1.634 -0.411", "H 2.631 1.096 -0.517", "H 2.911 -1.893 0.907", "H -1.970 3.328 0.302", "H 0.699 1.109 -1.398", "H -3.308 0.946 -1.074", "H 1.530 2.235 -2.120", "H 3.772 0.197 3.184", "H 0.151 0.869 0.851", "H -1.268 2.224 -0.549"]}, "run_times": ["search by a learned potential (OrbMol-v2) plus a model of solvation (30 atoms): 902 s on 32 vCPUs (AMD EPYC).", "convergence of saddles, with the descents to their ends, by B3LYP-D4 in C-PCM water, in PySCF, 5 runs (30 atoms): 517 to 837 s each on 16 vCPUs (AMD EPYC, Intel Xeon).", "relaxation of the lowest candidates by B3LYP-D4 in C-PCM water, in PySCF, 5 runs (30 atoms): 367 to 558 s each on 16 vCPUs (AMD EPYC, Intel Xeon).", "vibrations by B3LYP-D4 in C-PCM water, in PySCF, 9 runs (30 atoms): 538 to 829 s each on 32 vCPUs (AMD EPYC, Intel Xeon).", "search by a learned potential (OrbMol-v2) plus a model of solvation, 3 runs (11 to 19 atoms): 122 to 238 s each on 16 vCPUs (AMD EPYC, Intel Xeon).", "relaxation of the lowest candidates by B3LYP-D4 in C-PCM water, in PySCF (19 atoms): 229 s on 8 vCPUs (Intel Xeon).", "vibrations by B3LYP-D4 in C-PCM water, in PySCF (19 atoms): 311 s on 16 vCPUs (AMD EPYC).", "relaxation of the lowest candidates by B3LYP-D4 in C-PCM water, in PySCF, 4 runs (2 to 11 atoms): 12 to 117 s each on 4 vCPUs (AMD EPYC).", "vibrations by B3LYP-D4 in C-PCM water, in PySCF, 4 runs (2 to 11 atoms): 7 to 154 s each on 4 vCPUs (AMD EPYC).", "search by a learned potential (OrbMol-v2) plus a model of solvation, 2 runs (2 to 10 atoms): 11 to 237 s each on 4 vCPUs (AMD EPYC).", "def2-TZVPD single points in PySCF, in four functionals in SMD water, and in ωB97M-V also in C-PCM and a vacuum, 9 runs (30 atoms): 595 to 809 s each on 8 vCPUs (AMD EPYC, Intel Xeon).", "def2-TZVPD single points in PySCF, in four functionals in SMD water, and in ωB97M-V also in C-PCM and a vacuum, 5 runs (2 to 19 atoms): 11 to 401 s each on 4 vCPUs (AMD EPYC)."]}